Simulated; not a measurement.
{"formula": "Si2SeS3", "space_group": "Cm", "property": "dielectric response", "method": {"name": "r²SCAN perturbation theory for the field, and r²SCAN+rVV10 finite displacements for the vibrations, at 0 K", "program": "dft", "known_error": "In our tests against measurements, in r²SCAN, electronic permittivities of main-group and closed-shell compounds were typically 4% too high (65 crystals), and static ones under 20 were 4% off (85, mostly measured at room temperature)."}, "notes": ["The indices and the reflectance, at normal incidence, hold well below the gap and above the vibrations, and the polarisability is by Clausius and Mossotti's relation. A single permittivity is a mean over directions, and the single index and the reflectance follow from the mean electronic permittivity. The principal indices are listed lowest first, and the birefringence is their spread.", "Tensors have x along a and y in the plane of a and b, and a Born tensor is that of the atom at its site's listed position, with a row for each direction of the field. An element's sites are numbered in the structure's order.", "The listed frequencies are harmonic, at Γ and transverse, with each degenerate set given once. Stability away from Γ wasn't calculated.", "The static permittivity is for a cell that keeps its shape, so it leaves out any part from a piezoelectric strain.", "The remaining notes are on the crystal's structure and ground state.", "The gap in r²SCAN+rVV10 is typically 20 to 30% too narrow, by our tests."], "caution": "Some of these results are doubtful; see the notes after them.", "values": {"static_permittivity": 5.27, "electronic_permittivity": 4.11, "ionic_permittivity": 1.16, "refractive_index": 2.03, "principal_refractive_indices": [1.862, 1.946, 2.253], "birefringence": 0.391, "reflectance_below_the_gap": 0.115, "electronic_polarisability_Å3_per_formula_unit": 18.5, "static_permittivity_tensor": [[3.8, 0, 0.17], [0, 8.0, 0], [0.17, 0, 4.01]], "electronic_permittivity_tensor": [[3.56, 0, 0.15], [0, 5.08, 0], [0.15, 0, 3.7]], "born_charges_e": [{"site": "Si", "mean": 2.39, "tensor": [[1.4, -0.05, 0.07], [-0.03, 4.26, -0.12], [0.05, -0.15, 1.5]]}, {"site": "Se", "mean": -0.99, "tensor": [[-0.29, 0, -0.21], [0, -1.8, 0], [-0.13, 0, -0.89]]}, {"site": "S1", "mean": -1.26, "tensor": [[-1.04, 0, 0.14], [0, -2.24, 0], [0.05, 0, -0.48]]}, {"site": "S2", "mean": -1.27, "tensor": [[-0.43, 0, -0.29], [0, -2.2, 0], [-0.19, 0, -1.18]]}, {"site": "S3", "mean": -1.26, "tensor": [[-1.05, 0, 0.22], [0, -2.28, 0], [0.16, 0, -0.44]]}], "infrared_active_frequencies_cm-1": [69, 125, 148, 168, 174, 176, 293, 308, 389, 403, 430, 457, 531, 576, 604], "permittivity_that_each_adds": [0.0, 0.0, 0.0, 0.01, 0.0, 0.01, 0.0, 0.05, 0.0, 0.09, 0.01, 0.83, 0.08, 0.07, 0.01], "other_optical_frequencies_cm-1": [], "highest_polar_longitudinal_frequency_cm-1": 606}, "structure": {"cell": {"a": 11.173, "b": 5.597, "c": 5.618, "beta": 119.97}, "sites": [["Si", "4b", 0, 0.2472, 0], ["Se", "2a", 0.3722, 0, 0.6461], ["S", "2a", 0.1181, 0, 0.9115], ["S", "2a", 0.6164, 0, 0.3186], ["S", "2a", 0.8865, 0, 0.1012]], "relaxed_in": "r²SCAN+rVV10", "starting_structure": "a calculated one from the Open Quantum Materials Database"}, "ground_state": {"method": "r²SCAN+rVV10", "program": "dft", "energy_above_hull_meV_per_atom": 13, "magnetic_order": "none"}, "notes_on_the_results": {"notes": ["Of the 1.16 that the ions add to the mean permittivity, 0.83 comes from the vibration at 457 cm⁻¹ (kinetic energy 67% Si and 33% S). The polar vibrations' mean frequency, weighted by what each adds and taken over inverse squares, is 450 cm⁻¹. That leaves out those under 308 cm⁻¹, which together add only 0.03.", "The lowest optical vibration's kinetic energy is 58% S and 39% Se, and the highest one's 71% Si and 28% S.", "The stiffness against its softest strain is too small, or too uncertain, to tell whether the structure is mechanically stable."]}, "run_times": {"this_property": ["r²SCAN+rVV10 finite-difference Γ-point phonons with their ground state (6 atoms, 4×4×4 k-mesh): 37 s on 16 vCPUs (AMD EPYC).", "r²SCAN DFPT permittivity and Born charges with their ground state (6 atoms, 4×4×4 k-mesh, further k-points of its own for the field's response): 12 s on 16 vCPUs (AMD EPYC).", "Together these used 13 vCPU-minutes."]}}